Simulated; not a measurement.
{"formula": "Sr4Zr3O10", "space_group": "I4/mmm", "property": "point defect", "of": {"defect": "Zr vacancy", "site_is_one_of": [["Zr", "2a", 0, 0, 0], ["Zr", "4e", 0, 0, 0.1428]]}, "method": {"name": "r²SCAN supercell at one k-point, searched from several starting structures in PBEsol, corrected for its size, and set against HSE06's band edges", "program": "VASP 6.6.1, with our DFT code for the band edges and the permittivity, and pydefect 0.10.1 for the correction"}, "notes": ["Charges from +2 to −4 were calculated, in a supercell of 85 atoms whose images lie 9.3 Å apart. There, at one mean-value k-point, away from Γ, VASP relaxed 14 defect structures with PBEsol, and then, with r²SCAN, the best at each charge that the defect held. A relaxation stops, often at its first step in the second functional, once it is predicted to gain under 4 meV more in the first or 8 meV in the second, and that gain is counted. One that runs out of steps may have up to 50 meV left. The size correction (after Kumagai and Oba) uses a static permittivity taken as 37 to over 200 by axis. In our DFT code's perturbation theory with r²SCAN a polar vibration is imaginary, at 48i cm⁻¹, so the crystal has no static permittivity of its own, and that vibration is taken as real and very soft.", "Only the nearest neighbours are listed, so longer bonds may be left out.", "The remaining notes are on the crystal's structure and ground state.", "The gap in r²SCAN is typically 20 to 30% too narrow, by our tests."], "caution": "Some of these results are doubtful; see the notes after them.", "structure": {"cell": {"a": 4.142, "c": 29.234}, "sites": [["Sr", "4e", 0, 0, 0.2958], ["Sr", "4e", 0, 0, 0.4302], ["Zr", "2a", 0, 0, 0], ["Zr", "4e", 0, 0, 0.1428], ["O", "4c", 0, 0.5, 0], ["O", "4e", 0, 0, 0.071], ["O", "4e", 0, 0, 0.2138], ["O", "8g", 0, 0.5, 0.1413]], "relaxed_in": "r²SCAN", "starting_structure": "a calculated one from the Alexandria database"}, "values": {"stable_charges": null, "transition_levels": null, "formation_energy_with_fermi_level_at_valence_band_top_eV": null, "formation_energy_with_fermi_level_in_mid_gap_eV": null}, "ground_state": {"method": "r²SCAN", "program": "our DFT code", "energy_above_hull_meV_per_atom": 40, "magnetic_order": "none"}, "notes_on_the_results": {"notes": ["By its imaginary polar vibration the perfect crystal would distort at 0 K, and these numbers are for the undistorted form.", "The band edges are HSE06's, by our DFT code, 4.8 eV apart. Aligned by the mean electrostatic potential, HSE06's valence-band top lies 0.70 eV below r²SCAN's, and its conduction-band bottom 0.28 eV above r²SCAN's, whose gap is 3.80 eV with the supercell's settings. Unless it is said below, a deep level stays put while those edges move, so its depth changes by that edge's shift.", "The defect's levels aren't settled, since at a charge of +2, 0, −2 and −4 the whole cell rearranged. Started from the same rearrangement, the perfect supercell falls by 1.62 eV in PBEsol, so at the search's rough settings the crystal itself isn't stable.", "The study goes on without counting those runs of the defect, so none of the numbers below is settled. That leaves no calculated state at a charge of 0, −2 and −4, though one there may be stable. It may lie far lower, so any formation energy below may be far too high, and any charge beyond those that were calculated is a guess. Started from the distortion around one of the defect's states, the perfect supercell falls by 1.66 eV in PBEsol, and each state's energy may hold a gain of that kind. As the Fermi level rises through the gap, the defect's charge goes from +1 to 0. (+1/0) isn't settled: at a charge of 0, a state that holds its electron may be missing. It isn't known whether the defect can turn negative.", "At a charge of +1, with one unpaired electron and 81% of the atoms' spin on three O, one O atom nearby moves 1.7 Å, and then has 2 O at 1.36 to 1.39 Å.", "Formation energy, not settled: 5.21 eV with the Fermi level in mid-gap (2.82 eV at the valence-band top and 7.60 eV or less at the conduction-band bottom), under the conditions of growth that favour the defect most, with a chemical potential, counted from the element at 0 K, of −9.81 eV for Zr, in equilibrium with O₂ gas at 1000 K and 1 bar, solid SrO from the Materials Project and solid SrZrO₃ from the Materials Project. Under the conditions that favour it least, it costs 9.70 eV more. These energies put the crystal 40 meV per atom above its competing phases of other formulas, so it is taken as level with them, which narrows the chemical potentials' range or fixes them.", "At a charge of +2, 0, −2 and −4 at least one starting structure didn't settle, or rearranged the whole cell, and is left out. It didn't settle on every site, so a lower one may have been missed. At a charge of −2 or above, the vacancy's holes can bond the anions around it in many ways. So further starting structures brought those anions together, or moved one towards the empty site. The most promising new structures, if any, were also relaxed in r²SCAN, and count where it finds them clearly lower. A still lower one isn't ruled out.", "These further numbers aren't settled. States at a charge of +2, 0, −2 and −4 aren't counted, since the whole cell rearranged. If they are counted, then by r²SCAN's own states, at +2, +1, 0, −2 and −4, (+2/+1) lies 0.57 eV above the valence-band top, (+1/0) lies 1.02 eV above the valence-band top, (0/−4) lies 1.26 eV above the valence-band top and the uncounted state at a charge of −2 misses being stable by 0.24 eV. A rearranged cell's energy may include the 1.62 eV that the perfect supercell gains too. The formation energy in mid-gap is then −0.68 eV, under the conditions of growth that favour the defect most.", "The remaining notes are on the crystal's structure and ground state.", "Another structure of this formula, one from the Materials Project in space group Pbca, lies 35 meV per atom below the crystal."], "on_the_method": {"known_error": "This sort of defect wasn't checked systematically, but donors' levels deeper than 0.1 eV were 0.4 eV from measured ones on average, and anion vacancies' 0.6 eV; formation energies were 0.5 eV off for Schottky and Frenkel pairs, nearly all in halides, and a like calculation of neutral oxygen vacancies was 0.8 eV off."}}, "run_times": {"this_property": ["Our DFT code, r²SCAN single point (17 atoms, 49 k-points): 7 s on 4 vCPUs (Intel Xeon).", "Our DFT code, HSE06 single point with band energies (17 atoms, 25 k-points, bands at 1 k-point): 28 s on 16 vCPUs (AMD EPYC).", "Our DFT code, r²SCAN single point with band energies (17 atoms, 81 k-points, bands at 4 k-points): 10 s on 4 vCPUs (AMD EPYC).", "Our DFT code, r²SCAN DFPT Γ-point phonons, permittivity and Born charges with their ground state (17 atoms, 49 k-points, further k-points of its own for the field's response): 36 s on 16 vCPUs (AMD EPYC).", "pydefect, finite-size charge corrections, 19 runs: 3 to 5 s each on 4 vCPUs, summing to 68 s.", "Its runs, timed or not, include those on the perfect crystal, and any on an element, but not those behind its hull of competing phases."]}}